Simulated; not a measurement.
{"formula": "Sr3Fe3NbSi2O14", "space_group": "P321", "property": "relaxed structure and formation energy", "method": {"name": "r²SCAN+U (U = 2.5 eV on Fe)", "program": "dft", "known_error": "On oxides and halides with a U in our tests, it missed measured formation enthalpies by 0.03 eV per atom and volumes by 1% on average. Its competing phases and elements may have used any of our builds. Put on one zero, their energies agreed within 0.13 meV per atom in nine of ten, but about one magnetic run in fifty ended in another state."}, "notes": ["A learned potential took the relaxation's first steps, and DFT finished it. No distortion of lower symmetry was looked for, except any that an order of spins or orbitals brings, so the crystal may be unstable against one.", "The hull is built from a list of measured and predicted phases of these elements, in the same method. Most of those were relaxed by a learned potential and then loosely by DFT, which in a few left the potential's cell as it was.", "The energies of the metals with a U, and of O₂, F₂ and Cl₂, each have a shift that is fitted to measured formation enthalpies.", "A label such as O1 counts that element's sites, in the structure's order.", "Our list of phases has no other structure of this formula, so none was compared.", "In our tests on oxides, the gap in r²SCAN with a U missed measured ones by 0.5 eV on average, and was about as often too wide as too narrow.", "r²SCAN+U can choose the wrong magnetic order, or give one to a crystal that really has none."], "caution": "Some of these results are doubtful; see the notes after them.", "structure": {"cell": {"a": 8.321, "c": 5.141}, "sites": [["Sr", "3e", 0.4302, 0, 0], ["Fe", "3f", 0.7519, 0, 0.5], ["Nb", "1a", 0, 0, 0], ["Si", "2d", "1/3", "2/3", 0.4605], ["O", "2d", "1/3", "2/3", 0.7718], ["O", "6g", 0.0842, 0.2188, 0.7689], ["O", "6g", 0.1669, 0.6923, 0.3289]], "relaxed_in": "r²SCAN+U (U = 2.5 eV on Fe)", "before_relaxation": {"source": "a calculated one from the Materials Cloud three-dimensional crystals database, as copied in the data set Massive Atomic Diversity", "space_group": "P321", "cell": {"a": 8.291, "c": 5.121}, "sites": [["Sr", "3e", 0.4302, 0, 0], ["Fe", "3f", 0.7524, 0, 0.5], ["Nb", "1a", 0, 0, 0], ["Si", "2d", "1/3", "2/3", 0.4617], ["O", "2d", "1/3", "2/3", 0.7759], ["O", "6g", 0.0863, 0.2209, 0.7702], ["O", "6g", 0.1657, 0.6923, 0.3262]]}}, "values": {"formation_energy_eV_per_atom": -2.791, "energy_above_hull_meV_per_atom": 13, "band_gap_eV": 2.98, "gap_is_direct": false, "least_direct_gap_eV": 3.18, "density_g_per_cm3": 4.33, "volume_Å3_per_atom": 13.4, "magnetic_order": "ferrimagnetic", "kind_of_order_is_decided_in_this_method": false, "net_moment_μB_per_formula_unit": 5.0, "dimensions_of_bonding": 3, "is_polar": false, "nearest_neighbours_Å": {"Si–O": 1.6, "Fe–O": 1.87, "Nb–O": 1.99, "Sr–O": 2.5}, "neighbours": {"Sr": "8 O at 2.50 to 2.93 Å", "Fe": "4 O (2 at 1.87 and 2 at 1.91 Å) [FeO₄ tetrahedron, angles 103 to 129°]", "Nb": "6 O at 1.99 Å [NbO₆ octahedron, angles 84 to 101°]", "Si": "4 O (1 at 1.60 and 3 at 1.65 Å) [SiO₄ tetrahedron, angles 104 to 114°]", "O1": "1 Si at 1.60 Å and 3 Sr at 2.74 Å", "O2": "1 Fe at 1.87 Å, 1 Nb at 1.99 Å (Fe–O–Nb 118°) and 1 Sr at 2.50 Å", "O3": "1 Si at 1.65 Å, 1 Fe at 1.91 Å (Si–O–Fe 128°) and 2 Sr at 2.55 and 2.93 Å"}, "shortest_distances_of_other_pairs_Å": {"Fe–Si": 3.19, "Fe–Nb": 3.3, "Sr–Si": 3.42, "Fe–Fe": 3.57, "Sr–Nb": 3.58, "Sr–Fe": 3.71}, "lowest_mixture_of_other_formulas": [{"formula": "SrSiO3", "space_group": "C2/c", "share_of_atoms": 0.435, "formation_energy_eV_per_atom": -3.359, "structure_is_from": "the Materials Project"}, {"formula": "Fe2O3", "space_group": "R-3c", "share_of_atoms": 0.326, "formation_energy_eV_per_atom": -1.703, "structure_is_from": "the Materials Project"}, {"formula": "Sr2Nb2O7", "space_group": "Cmc2_1", "share_of_atoms": 0.239, "formation_energy_eV_per_atom": -3.296, "structure_is_from": "the Materials Project"}], "energy_above_that_mixture_meV_per_atom": 13}, "notes_on_the_results": {"notes": ["Through its 8 O, Sr shares edges with 4 Sr, 1 Nb and 2 Si, and corners with 6 Fe and 2 Si. Through its 4 O, Fe shares corners with 6 Sr, 2 Nb and 2 Si. Through its 6 O, Nb shares edges with 3 Sr, and corners with 6 Fe. Through its 4 O, Si shares edges with 3 Sr, and corners with 3 Sr and 3 Fe.", "The formation energy is relative to fcc Sr (ferromagnetic in r²SCAN, unlike the real metal; the moments lower that metal by about 8 meV per Sr atom), Fe's fitted energy, bcc Nb, diamond Si and O₂'s fitted energy.", "The magnetic order is undecided, since most of the net moment is that of Fe spins, alone or in chains or layers, on which the other spins' couplings largely cancel, and no order was obtained that differs only in that these alternate.", "A non-collinear magnetic order, of which none was calculated, is likely to be lower.", "In its magnetic order, a distortion shifts atoms by up to 0.02 Å, which is averaged out in the structure that is given.", "Occupations of the d shells' natural orbitals, out of 1 for each spin, with U = 2.5 eV on Fe: Fe, majority 1.00 × 2, 0.99 × 3 and minority 0.23, 0.20, 0.18, 0.11 × 2.", "The band gap runs from the top of the valence bands at L in the majority spin to the bottom of the conduction bands at M in the other. The least direct gap within one spin lies at L."]}, "run_times": {"relaxation_and_ground_state": ["The learned potential PET-OMat, first guess at the structure, which DFT may not use (23 atoms): 13 s on 4 vCPUs (AMD EPYC).", "r²SCAN+U single point, 7 runs (23 atoms): from 13 s (36 k-points, light settings) to 32 s (36 k-points, spin-polarised) on 4 vCPUs (AMD EPYC), summing to 2.9 min.", "r²SCAN+U single point, 10 runs (spin-polarised): from 19 s (23 atoms, 175 k-points) to 79 s (46 atoms, 100 k-points) on 16 vCPUs, summing to 6.6 min.", "r²SCAN+U relaxation, 3 runs (spin-polarised, 5 steps): from 11 s (23 atoms, 36 k-points) to 80 s (23 atoms, 200 k-points) on 16 vCPUs (AMD EPYC), summing to 2.3 min.", "r²SCAN+U single point with band energies, 2 runs (23 atoms, 200 k-points, spin-polarised): 80 s (bands at 41 k-points) and 85 s (bands at 90 k-points) on 16 vCPUs (AMD EPYC).", "Together these used 3.3 vCPU-hours."]}}